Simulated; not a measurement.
{"material": "amorphous SiO₂/largely crystalline HfO₂ with an oxide layer of 75% Ce and 25% Lu", "family": "dipole layers between amorphous silica and largely crystalline hafnia", "design": {"dopant": "Lu", "codopant": "Ce", "share": 75}, "added_cations_1e14_per_cm2": {"Ce": 5.44, "Lu": 1.81}, "method": "Learned potentials made this structure. NEP89 quenched the two films, and PET-MAD relaxed them, and then, with every mass set to 25 u, melted the middle of the stack at 5000 K, held it at 3200 K for 4.5 ps, cooled it to 1400 K in 9 ps and then to 100 K, and relaxed it. r²SCAN at 500 eV (PAW, Γ point, dipole correction) then relaxed it for up to 12 steps, towards 0.12 eV/Å. Atoms tagged 0 stayed where the potentials put them, and those tagged 2 moved as one body. The undoped stacks' and crystalline oxides' values were calculated beforehand in the DFT code, with the same PAW files. A threshold shift is the vacuum step of a blank, which is the same stack with a layer of HfO₂, less this stack's.", "check_against_measurements": "This method missed its check: for six elements, differences between mean shifts were 0.32 V off, where 0.25 was allowed and predicting no change gives 0.44. That supports a large change's direction, and not its size. The other quantities are unchecked. No measured shift was compared for Ce. No measured shift was compared for Lu.", "limits": "There is no silicon channel, gate metal or fixed charge, and the layer was put at the interface by hand. The potentials have no explicit long-range electrostatics. PET-MAD's energies favour large dipoles more than r²SCAN's do, so it probably exaggerates differences between layers. The slab's free faces can set its gap. The melt's height is fixed by an assumed volume for each oxide, which the added thickness mostly repeats.", "note": "This is one small glass. Its step scatters from glass to glass by 0.6 to 1.2 V, depending on the layer, so only the mean of many is a prediction. A state's shares are as the DFT code divides it among the atoms, and another division would give other shares.", "zero_of_the_shifts": "The blank only adds HfO₂ to HfO₂, which should shift nothing, yet its vacuum step lies 0.26 ± 0.05 V from that of the stack with no layer, for an unknown cause. So the zero of these shifts is unsure by about that much, and those from the blank were mostly more negative than the measured ones.", "threshold_shift_of_all_cells_V": {"mean": -0.427, "standard_error": 0.062, "cells": 127, "mean_from_the_stack_with_no_layer": -0.159}, "r2SCAN": {"vacuum_step_hafnia_less_silica_eV": 0.485, "slab_gap_eV": 1.441, "highest_filled_state_shares": {"O": 0.95, "Si": 0.0, "Hf": 0.04, "Ce": 0.0, "Lu": 0.0}, "lowest_empty_state_shares": {"O": 0.04, "Si": 0.0, "Hf": 0.0, "Ce": 0.96, "Lu": 0.0}, "threshold_shift_V": -2.275, "largest_force_left_eV_per_angstrom": 0.851, "dopants": {"Ce": {"effective_coordination_number": 5.14, "oxygen_bond_angstrom": 2.227, "share_of_its_oxygens_on_Si": 0.31, "share_of_its_oxygens_on_Hf": 0.58}, "Lu": {"effective_coordination_number": 5.97, "oxygen_bond_angstrom": 2.244, "share_of_its_oxygens_on_Si": 0.17, "share_of_its_oxygens_on_Hf": 0.58}}, "Si_O_Si_bridges": 44, "oxygens_on_one_Si": 8, "O_O_bonds": 0}, "structure_from_the_learned_potentials": {"cell_angstrom": [10.5, 10.5, 29.0], "elements": "O O Si O Si O Si O O O O Si O Si O O Si O O O O O O Si O O O O Si O O O Si Si Si O O Si O O Si O Si O O Si Si O O Si O Si Si O Si Si O O O O O O O O O O O Si O O Si Si Hf O O Hf O Hf Hf O O O O O O Hf O Hf O O O O O Hf Hf O Hf Hf O O Hf Hf O O Hf Hf Hf O O Hf O Hf O O O O O O Hf Hf O O O Hf O Hf O O O O O O O O O O O O Hf O O O Hf Hf O Ce O Ce O O O O O O O O Ce O Ce Ce O Lu O O O Ce Lu", "tags": "11100011000100101010111111001111011110100100110001010000101110011011010122222211221222221121222212211121121121211122221212121121112111112112112111111111111111111111111", "positions_angstrom": [[6.097, 3.224, 10.47], [4.859, 9.368, 12.218], [9.594, 6.759, 9.766], [10.055, 2.446, 8.902], [4.059, 4.326, 5.952], [10.076, 6.903, 7.744], [2.712, 6.455, 14.047], [7.261, 1.761, 12.327], [9.13, 8.247, 5.865], [6.52, 6.773, 7.707], [8.006, 0.011, 5.797], [5.274, 9.576, 10.696], [5.602, 4.932, 5.886], [1.937, 6.441, 5.644], [0.63, 7.486, 9.709], [5.473, 0.71, 6.535], [7.324, 6.98, 14.497], [7.048, 4.171, 7.939], [6.917, 6.714, 12.9], [9.766, 10.467, 7.65], [8.982, 0.644, 10.227], [6.612, 10.458, 10.601], [4.165, 10.439, 9.85], [3.424, 1.281, 9.404], [7.001, 5.632, 10.309], [9.167, 6.544, 11.413], [3.003, 5.303, 5.106], [2.064, 6.485, 7.27], [7.881, 0.479, 11.441], [7.75, 4.346, 12.461], [1.922, 3.984, 9.48], [7.227, 5.851, 15.631], [3.913, 1.186, 6.379], [7.69, 5.84, 11.802], [7.049, 4.144, 9.58], [5.639, 8.185, 9.882], [2.457, 5.248, 15.134], [9.46, 9.825, 6.16], [8.343, 3.428, 10.187], [7.665, 1.368, 7.992], [1.809, 9.397, 5.902], [8.323, 7.715, 9.346], [6.841, 5.403, 6.884], [6.835, 9.361, 7.911], [8.513, 9.959, 12.489], [9.871, 3.673, 9.897], [6.793, 7.977, 8.766], [0.389, 10.054, 5.376], [3.007, 0.001, 5.669], [3.982, 4.627, 11.933], [3.948, 2.685, 5.66], [3.488, 4.162, 9.047], [1.074, 7.456, 8.105], [0.328, 6.162, 5.339], [9.141, 1.09, 8.666], [9.542, 6.713, 6.217], [2.674, 3.61, 12.047], [3.537, 4.511, 7.433], [4.156, 2.729, 9.383], [5.205, 3.79, 12.636], [9.878, 5.192, 9.373], [3.166, 1.264, 7.824], [1.465, 8.93, 7.464], [0.237, 3.368, 11.247], [3.694, 5.919, 12.826], [2.218, 7.992, 5.14], [3.4, 7.851, 14.572], [6.614, 3.213, 12.031], [8.254, 5.712, 6.104], [2.13, 1.522, 10.388], [6.946, 0.243, 7.041], [1.772, 3.043, 10.833], [9.902, 8.894, 23.456], [2.898, 2.396, 21.888], [8.147, 4.8, 23.883], [8.15, 0.986, 22.368], [9.896, 2.398, 21.885], [4.649, 0.986, 22.371], [4.635, 5.172, 18.627], [6.31, 6.293, 18.276], [2.898, 7.644, 21.871], [1.15, 10.038, 23.888], [1.065, 9.033, 19.878], [8.153, 10.042, 23.889], [9.9, 5.117, 22.068], [6.4, 8.895, 23.46], [6.398, 10.371, 22.079], [1.151, 6.232, 22.351], [8.209, 3.077, 16.375], [7.909, 0.496, 16.393], [4.646, 10.042, 23.894], [8.134, 1.216, 20.23], [9.905, 7.644, 21.868], [2.9, 3.65, 23.469], [6.399, 3.653, 23.464], [8.147, 2.356, 23.84], [3.072, 2.538, 19.734], [9.898, 3.651, 23.467], [9.901, 10.371, 22.073], [3.094, 3.782, 18.062], [1.2, 10.484, 18.497], [6.457, 2.652, 19.814], [4.651, 2.354, 23.844], [8.125, 3.722, 19.544], [6.481, 7.733, 19.74], [1.15, 0.985, 22.367], [9.859, 2.644, 19.719], [1.31, 0.446, 16.473], [1.15, 7.596, 23.827], [9.874, 7.694, 19.746], [1.15, 4.794, 23.885], [9.858, 7.711, 16.295], [1.224, 7.541, 16.417], [8.234, 8.979, 19.979], [6.4, 5.118, 22.063], [8.152, 7.602, 23.822], [6.395, 2.397, 21.884], [2.901, 5.115, 22.071], [2.821, 7.77, 19.685], [8.15, 6.235, 22.349], [6.048, 3.652, 17.884], [4.651, 4.799, 23.885], [8.155, 6.507, 20.291], [2.899, 8.893, 23.459], [1.215, 1.456, 20.129], [6.454, 2.031, 16.54], [1.145, 2.351, 23.841], [4.636, 6.407, 20.256], [1.174, 6.613, 13.454], [9.872, 1.216, 18.257], [6.402, 7.648, 21.87], [4.614, 1.187, 20.191], [4.712, 3.757, 20.112], [10.115, 5.42, 15.921], [4.646, 8.857, 19.956], [3.077, 6.395, 18.199], [4.653, 7.601, 23.822], [10.169, 9.401, 15.07], [4.687, 10.267, 18.508], [2.9, 10.369, 22.075], [9.495, 6.631, 18.034], [6.426, 1.207, 18.414], [4.65, 6.234, 22.35], [8.139, 10.368, 18.524], [8.935, 7.285, 14.396], [4.953, 9.591, 14.358], [3.012, 1.195, 18.254], [3.125, 2.028, 16.023], [4.962, 2.766, 15.441], [6.46, 9.168, 18.217], [3.245, 0.327, 14.514], [1.343, 9.389, 13.021], [1.123, 6.534, 20.208], [4.083, 5.071, 10.304], [9.865, 2.58, 14.052], [6.51, 8.312, 14.907], [8.046, 4.976, 17.503], [9.823, 9.167, 17.909], [9.802, 1.399, 15.772], [10.149, 8.545, 12.883], [1.14, 3.107, 15.884], [1.822, 9.282, 15.188], [2.901, 9.232, 18.138], [0.285, 3.972, 18.695], [4.972, 0.359, 16.478], [0.349, 4.427, 14.256], [1.452, 5.206, 17.299]]}, "structure_after_r2SCAN": {"cell_angstrom": [10.5, 10.5, 29.0], "elements": "O O Si O Si O Si O O O O Si O Si O O Si O O O O O O Si O O O O Si O O O Si Si Si O O Si O O Si O Si O O Si Si O O Si O Si Si O Si Si O O O O O O O O O O O Si O O Si Si Hf O O Hf O Hf Hf O O O O O O Hf O Hf O O O O O Hf Hf O Hf Hf O O Hf Hf O O Hf Hf Hf O O Hf O Hf O O O O O O Hf Hf O O O Hf O Hf O O O O O O O O O O O O Hf O O O Hf Hf O Ce O Ce O O O O O O O O Ce O Ce Ce O Lu O O O Ce Lu", "tags": "11100011000100101010111111001111011110100100110001010000101110011011010122222211221222221121222212211121121121211122221212121121112111112112112111111111111111111111111", "positions_angstrom": [[6.069, 3.264, 10.448], [5.021, 9.414, 12.208], [9.596, 6.736, 9.722], [10.055, 2.446, 8.902], [4.059, 4.326, 5.952], [10.076, 6.903, 7.744], [2.896, 6.673, 13.933], [7.192, 1.804, 12.298], [9.13, 8.247, 5.865], [6.52, 6.773, 7.707], [8.006, 0.011, 5.797], [5.266, 9.618, 10.663], [5.602, 4.932, 5.886], [1.937, 6.441, 5.644], [0.638, 7.458, 9.697], [5.473, 0.71, 6.535], [7.504, 6.957, 14.423], [7.048, 4.171, 7.939], [7.048, 6.842, 12.82], [9.766, 10.467, 7.65], [8.958, 0.632, 10.228], [6.522, 10.614, 10.44], [4.059, 10.397, 9.862], [3.38, 1.272, 9.418], [7.016, 5.661, 10.268], [9.224, 6.491, 11.359], [3.003, 5.303, 5.106], [2.064, 6.485, 7.27], [7.772, 0.518, 11.381], [7.689, 4.386, 12.432], [1.91, 3.998, 9.437], [7.402, 5.666, 15.338], [3.913, 1.186, 6.379], [7.72, 5.864, 11.752], [7.046, 4.16, 9.574], [5.646, 8.212, 9.873], [2.706, 5.416, 14.962], [9.46, 9.825, 6.16], [8.323, 3.418, 10.183], [7.665, 1.368, 7.992], [1.809, 9.397, 5.902], [8.334, 7.733, 9.338], [6.841, 5.403, 6.884], [6.835, 9.361, 7.911], [8.253, 9.937, 12.449], [9.839, 3.684, 9.869], [6.793, 7.977, 8.766], [0.389, 10.054, 5.376], [3.007, 0.001, 5.669], [3.967, 4.732, 11.84], [3.948, 2.685, 5.66], [3.477, 4.148, 9.026], [1.074, 7.456, 8.105], [0.328, 6.162, 5.339], [9.141, 1.09, 8.666], [9.542, 6.713, 6.217], [2.639, 3.737, 11.997], [3.537, 4.511, 7.433], [4.124, 2.714, 9.398], [5.138, 3.874, 12.584], [9.83, 5.175, 9.279], [3.166, 1.264, 7.824], [1.465, 8.93, 7.464], [0.219, 3.441, 11.207], [3.707, 6.093, 12.616], [2.218, 7.992, 5.14], [3.703, 8.01, 14.407], [6.545, 3.264, 12.024], [8.254, 5.712, 6.104], [2.089, 1.561, 10.394], [6.946, 0.243, 7.041], [1.744, 3.09, 10.81], [10.27, 8.922, 23.205], [3.266, 2.425, 21.636], [8.515, 4.829, 23.631], [8.519, 1.015, 22.116], [10.264, 2.427, 21.633], [5.017, 1.015, 22.119], [5.052, 5.26, 18.337], [6.678, 6.427, 17.972], [3.266, 7.673, 21.619], [1.518, 10.067, 23.637], [1.411, 9.026, 19.605], [8.521, 10.071, 23.637], [10.268, 5.146, 21.817], [6.769, 8.924, 23.209], [6.767, 10.4, 21.827], [1.52, 6.261, 22.099], [8.636, 3.145, 16.064], [8.236, 0.566, 16.174], [5.015, 10.071, 23.642], [8.536, 1.291, 19.99], [10.273, 7.673, 21.617], [3.268, 3.678, 23.217], [6.767, 3.682, 23.212], [8.516, 2.385, 23.588], [3.27, 2.721, 19.439], [10.266, 3.68, 23.215], [10.269, 10.4, 21.821], [3.694, 3.834, 17.541], [1.576, 10.473, 18.227], [6.86, 2.759, 19.58], [5.019, 2.383, 23.593], [8.676, 3.729, 19.149], [6.857, 7.81, 19.512], [1.518, 1.014, 22.115], [10.357, 2.636, 19.56], [1.67, 0.474, 16.155], [1.518, 7.625, 23.575], [10.237, 7.742, 19.54], [1.518, 4.823, 23.633], [10.257, 7.854, 16.108], [1.608, 7.87, 16.19], [8.623, 9.048, 19.763], [6.768, 5.147, 21.811], [8.521, 7.631, 23.57], [6.763, 2.426, 21.632], [3.27, 5.144, 21.819], [3.196, 7.822, 19.463], [8.519, 6.264, 22.097], [6.503, 3.773, 17.64], [5.019, 4.828, 23.633], [8.494, 6.531, 20.046], [3.268, 8.922, 23.207], [1.56, 1.284, 19.941], [6.879, 2.141, 16.311], [1.514, 2.38, 23.59], [5.031, 6.452, 19.987], [1.348, 7.024, 13.48], [10.28, 1.372, 17.977], [6.77, 7.676, 21.618], [4.956, 1.28, 19.95], [5.042, 3.812, 19.783], [10.507, 5.526, 15.942], [5.032, 8.91, 19.77], [3.454, 6.453, 17.952], [5.022, 7.63, 23.57], [10.343, 9.526, 14.801], [5.048, 10.389, 18.389], [3.268, 10.398, 21.823], [9.678, 6.837, 17.802], [6.804, 1.333, 18.194], [5.018, 6.262, 22.098], [8.501, 10.458, 18.328], [9.111, 7.297, 14.334], [5.351, 9.686, 14.346], [3.296, 1.324, 18.003], [3.509, 2.061, 15.827], [5.407, 2.711, 15.131], [6.825, 9.304, 18.053], [3.599, 0.416, 14.279], [1.246, 9.681, 12.598], [1.474, 6.552, 19.929], [4.094, 5.107, 10.208], [10.369, 2.622, 13.821], [6.692, 8.214, 15.006], [8.356, 5.095, 17.236], [10.186, 9.343, 17.65], [10.166, 1.423, 15.6], [10.112, 8.698, 12.715], [1.467, 3.244, 15.788], [2.049, 9.439, 14.638], [3.306, 9.337, 18.013], [1.496, 3.72, 19.007], [5.288, 0.426, 16.308], [0.589, 4.512, 14.198], [1.952, 5.13, 17.147]]}, "run_times": ["melt and quench of 2 cells with the learned potential PET-MAD, 64 runs (167 atoms): 2,022 to 11,481 s each on 4 vCPUs (AMD EPYC, Intel Xeon).", "r²SCAN relaxation, 128 runs (167 atoms): 419 to 11,751 s each on 16 vCPUs (AMD EPYC, Intel Xeon).", "HSE06 single point, 4 runs (167 atoms): 603 to 1,278 s each on 16 vCPUs (AMD EPYC, Intel Xeon)."]}